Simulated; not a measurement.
{"formula": "RbCd2GaO4", "space_group": "I-42m", "property": "relaxed structure and formation energy", "method": {"name": "r²SCAN", "program": "dft", "known_error": "On oxides and halides in our tests, it missed measured formation enthalpies by 0.07 eV per atom and volumes by 1% on average. Its competing phases and elements may have used any of our builds. Put on one zero, their energies agreed within 0.13 meV per atom in nine of ten, but about one magnetic run in fifty ended in another state."}, "notes": ["A learned potential took the relaxation's first steps, and DFT finished it. No distortion of lower symmetry was looked for, except any that an order of spins or orbitals brings, so the crystal may be unstable against one.", "The hull is built from a list of measured and predicted phases of these elements, in the same method. Most of those were relaxed by a learned potential and then loosely by DFT, which in a few left the potential's cell as it was.", "The formation energy is relative to bcc Rb, hcp Cd, α-Ga and O₂ molecules.", "Our list of phases has no other structure of this formula, so none was compared.", "The gap of an oxide of Zn, Cd, In or tetravalent Sn in r²SCAN is often half the real one."], "structure": {"cell": {"a": 5.666, "c": 7.682}, "sites": [["Rb", "2a", 0, 0, 0], ["Cd", "4d", 0, 0.5, 0.25], ["Ga", "2b", 0, 0, 0.5], ["O", "8i", 0.188, 0.188, 0.3594]], "relaxed_in": "r²SCAN", "before_relaxation": {"source": "a calculated one from the Alexandria database", "space_group": "I-42m", "cell": {"a": 5.704, "c": 8.017}, "sites": [["Rb", "2a", 0, 0, 0], ["Cd", "4d", 0, 0.5, 0.25], ["Ga", "2b", 0, 0, 0.5], ["O", "8i", 0.1885, 0.1885, 0.3623]]}}, "values": {"formation_energy_eV_per_atom": -1.553, "energy_above_hull_meV_per_atom": 82, "cohesive_energy_eV_per_atom": 3.69, "band_gap_eV": 1.37, "gap_is_direct": false, "least_direct_gap_eV": 1.4, "density_g_per_cm3": 5.98, "volume_Å3_per_atom": 15.41, "magnetic_order": "none", "dimensions_of_bonding": 3, "is_polar": false, "nearest_neighbours_Å": {"Ga–O": 1.85, "Cd–O": 2.23, "Rb–O": 2.72}, "neighbours": {"Rb": "8 O (4 at 2.72 and 4 at 3.15 Å) [distorted RbO₈ triangular dodecahedron]", "Cd": "4 O at 2.23 Å [CdO₄, with angles of 98 and 136°]", "Ga": "4 O at 1.85 Å [GaO₄ tetrahedron]", "O": "1 Ga at 1.85 Å, 2 Cd at 2.23 Å and 2 Rb at 2.72 and 3.15 Å"}, "shortest_distances_of_other_pairs_Å": {"Rb–Cd": 3.42, "Cd–Ga": 3.42, "Rb–Ga": 3.84, "Cd–Cd": 3.84}, "lowest_mixture_of_other_formulas": [{"formula": "CdO", "space_group": "Fm-3m", "share_of_atoms": 0.5, "formation_energy_eV_per_atom": -1.257, "structure_is_from": "the Materials Project"}, {"formula": "RbGaO2", "space_group": "Pbca", "share_of_atoms": 0.5, "formation_energy_eV_per_atom": -2.013, "structure_is_by_analogy": true}], "energy_above_that_mixture_meV_per_atom": 82}, "notes_on_the_results": {"notes": ["Through its 4 O, Cd shares corners with 4 Cd (Cd–O–Cd 128°) and 4 Ga. Through its 4 O, Ga shares corners with 8 Cd. That count leaves out Rb.", "No moments survive from a start with parallel spins.", "The band gap is indirect, from the zone-boundary point k = (0.5, 0, 0.5) to Γ. The least direct gap lies at Γ. Here k is in the reciprocal axes of the conventional cell."]}, "run_times": {"relaxation_and_ground_state": ["The learned potential PET-MAD, first guess at the structure, which DFT may not use (8 atoms): 23 s on 4 vCPUs (Intel Xeon).", "r²SCAN single point, 2 runs (8 atoms): 8 s (75 k-points, spin-polarised) and 12 s (7×7×7 k-mesh) on 4 vCPUs (Intel Xeon).", "r²SCAN relaxation (8 atoms, 75 k-points, 5 steps): 10 s on 4 vCPUs (Intel Xeon).", "r²SCAN single point with band energies, 2 runs (8 atoms, 75 k-points): 12 s (bands at 18 k-points) and 13 s (bands at 62 k-points) on 4 vCPUs (Intel Xeon).", "Together these used 5.2 vCPU-minutes."]}}